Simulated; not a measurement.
{"formula": "Ni3(PO4)2", "space_group": "P2_1/c", "property": "vacancy", "of": {"defect": "P vacancy", "charge": 0}, "method": {"name": "r²SCAN+U (U = 2.4 eV on Ni) supercell, relaxed in a fixed cell", "program": "dft", "known_error": ""}, "notes": ["It is in a ferrimagnetic supercell of 104 atoms that repeats every 11.1 Å.", "No start put an electron or a hole on a chosen atom, so a lower state in which one is trapped may have been missed.", "In the compound the chemical potential of P is at most its element's, and wherever it is lower, the vacancy costs less by as much.", "Only the neutral defect was calculated, though in a crystal with a gap a charged one may cost less.", "The remaining notes are on the crystal's structure and ground state.", "In our tests on oxides of divalent Mn or Ni, the gap in r²SCAN with a U was mostly too narrow, by up to 1.8 eV.", "r²SCAN+U can choose the wrong magnetic order, or give one to a crystal that really has none."], "caution": "The crystal's structure or ground state is in some doubt; see the notes after the results.", "structure": {"cell": {"a": 5.833, "b": 4.705, "c": 10.119, "beta": 91.07}, "sites": [["Ni", "2a", 0, 0, 0], ["Ni", "4e", 0.2575, 0.0133, 0.7261], ["P", "4e", 0.249, 0.578, 0.9052], ["O", "4e", 0.0341, 0.7345, 0.838], ["O", "4e", 0.2325, 0.2452, 0.3986], ["O", "4e", 0.2437, 0.6922, 0.0478], ["O", "4e", 0.4489, 0.7003, 0.8269]], "relaxed_in": "r²SCAN+U (U = 2.4 eV on Ni)", "starting_structure": "a measured one from the Crystallography Open Database"}, "values": {"formation_energy_with_its_atom_put_in_its_element_eV": 12.0, "the_same_with_no_atom_moved_eV": 15.44, "element_as": "black P (space group Cmce; measured enthalpies usually start from red P or else from white P, which lies higher)", "change_of_net_moment_muB": 1.0}, "ground_state": {"method": "r²SCAN+U", "program": "dft", "energy_above_hull_meV_per_atom": 0, "magnetic_order": "ferrimagnetic", "kind_of_order_is_decided_in_this_method": false}, "notes_on_the_results": {"notes": ["A magnetic order or a slight distortion makes its P atoms unlike, and this is the cheapest that was calculated.", "Relaxing moves the nearest atoms: 4 O by between 1.01 Å inwards and 0.32 Å outwards. That counts only the distance from the site, and the whole move is up to 1.61 Å. The distances that shorten by 0.4 Å or more, to under 3.6 Å, are 2 O–O from 2.56 to 1.42 Å, 2 Ni–O from 3.94 to 2.79 Å, 2 Ni–O from 3.48 to 2.93 Å, 1 O–P from 3.67 to 3.04 Å, 1 O–O from 4.36 to 3.20 Å and 1 O–O from 4.71 to 3.31 Å.", "The crystal's gap in r²SCAN+U is 3.91 eV, and the vacancy leaves 1.0 electrons in it, about 0.4 eV above the valence band, and 2.0 electrons in it, about 0.9 eV above the valence band, and 1.0 empty states in it, about 1.8 eV above the valence band, and 2.0 empty states in it, about 3.2 eV above the valence band. Further empty levels lie down to about 0.2 eV under the conduction band, and further filled levels lie up to about 0.2 eV above the valence band.", "A learned potential (PET-OMat) gave DFT its first guesses. It also pushed the atoms around this vacancy to look for other minima, and the lowest that it reached in that way led DFT to the form that counts. Such a search can miss a still lower one. 20 further starting structures for DFT had a new bond or two between the vacancy's anions, or one anion moved into the empty site. Those gave no clearly lower form. Also relaxed: another P from a starting structure with an anion in the empty site, 0.07 eV higher (its largest move is O's 1.59 Å, its shortest new contact is O–O at 1.42 Å and its highest filled level lies about 1.0 eV above the valence band); another P from a pushed guess, 0.10 eV higher (its largest move is O's 1.55 Å, its shortest new contact is O–O at 1.38 Å and its highest filled level lies about 0.9 eV above the valence band); another P from a starting structure with an anion in the empty site, 0.13 eV higher (its largest move is O's 1.54 Å, its shortest new contact is O–O at 1.38 Å and its highest filled level lies about 1.0 eV above the valence band); another P from a starting structure with an anion in the empty site, 0.20 eV higher; P from a starting structure with an anion in the empty site, 0.49 eV higher; P from a starting structure with an anion in the empty site, 0.66 eV higher; another P from a starting structure with bonded anions, 0.70 eV higher; P from a starting structure with bonded anions, 0.72 eV higher; P from a starting structure with an anion in the empty site, 0.77 eV higher; another P from a starting structure with bonded anions, 0.84 eV higher; P from a starting structure with bonded anions, 0.85 eV higher; another P from a starting structure with bonded anions, 1.12 eV higher; and 10 more.", "The remaining notes are on the crystal's structure and ground state.", "The magnetic order is undecided, since the lowest states are too close to rank with confidence.", "The gap depends on the order: in r²SCAN+U and on the same k-points, another state, with opposed spins and no net moment, has a gap that is 0.06 eV wider."]}, "run_times": {"this_property": ["The learned potential PET-OMat, relaxations of a supercell with a vacancy (103 atoms, 2 defect positions): 5.2 min on 16 vCPUs (AMD EPYC).", "r²SCAN+U relaxation in a fixed cell, 25 runs (5 k-points, spin-polarised): from 69 s (103 atoms, 6 steps) to 4.2 min (103 atoms, 9 steps) on 16 vCPUs (AMD EPYC), summing to 60 min.", "r²SCAN+U single point, 9 runs (spin-polarised): from 25 s (26 atoms, 64 k-points) to 2.5 min (103 atoms, 16 k-points) on 16 vCPUs (AMD EPYC), summing to 16 min.", "r²SCAN+U single point (26 atoms, 20 k-points, spin-polarised): 24 s on 4 vCPUs (AMD EPYC).", "Together these used 22 vCPU-hours.", "Its runs, timed or not, include those on the perfect crystal, but not any shared ones behind its element's energy."]}}